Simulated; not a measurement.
{"formula": "SrYPd2P2", "space_group": "P-3m1", "property": "electric field gradients and quadrupole couplings", "method": {"name": "r²SCAN", "program": "dft", "known_error": "In our tests on 74 crystals, 83 quadrupole couplings of various elements lay typically 10% from the measured ones, and within 25% four times in five, though small ones can be far off."}, "notes": ["The gradients are for atoms at rest. Vzz is the tensor's principal value of largest size. A coupling is the size of eQVzz/h, for the isotope's tabulated quadrupole moment Q (Stone, IAEA, INDC(NDS)-0833, 2021)."], "caution": "Some of these results are doubtful; see the notes after them.", "structure": {"cell": {"a": 4.148, "c": 8.202}, "sites": [["Sr", "1a", 0, 0, 0], ["Y", "1b", 0, 0, 0.5], ["Pd", "2d", "1/3", "2/3", 0.2678], ["P", "2d", "1/3", "2/3", 0.7276]], "relaxed_in": "r²SCAN", "starting_structure": "a guess, made by putting other elements into a structure that a learned potential had relaxed, and scaling its cell"}, "values": {"sites": {"Sr": {"Vzz_1e21_V_per_m2": -3.28, "asymmetry": 0.0, "Vzz_axis": "along c", "isotope": "87Sr", "quadrupole_coupling_size_MHz": 24.2, "highest_NQR_line_MHz": 4.03}, "Y": {"Vzz_1e21_V_per_m2": -0.42, "asymmetry": 0.0}, "Pd": {"Vzz_1e21_V_per_m2": null}, "P": {"Vzz_1e21_V_per_m2": -3.67, "asymmetry": 0.0}}}, "ground_state": {"method": "r²SCAN", "program": "dft", "energy_above_hull_meV_per_atom": 0, "magnetic_order": "none"}, "notes_on_the_results": {"notes": ["In 10²¹ V/m², Vzz comes out as +13.2 (asymmetry 0.00) at Pd. That isn't given as a value, since it's what is left of large parts that cancel, on which our codes have disagreed.", "At Y and P, a coarser mesh of k-points may change the gradient by up to a quarter, or by 0.04 × 10²¹ V/m² where it is small."]}, "run_times": {"this_property": ["r²SCAN single point with electric field gradients (6 atoms, 4,000 k-points): 12 s on 16 vCPUs (AMD EPYC).", "r²SCAN single point with electric field gradients (6 atoms, 1,800 k-points): 18 s on 4 vCPUs (AMD EPYC).", "Together these used 4.4 vCPU-minutes."]}}